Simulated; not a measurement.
{"formula": "Ba2Ca3Ag4", "space_group": "P2_1/c", "property": "orbital make-up of the electronic states", "method": {"name": "r²SCAN, with Löwdin's projections of the states", "program": "our DFT code", "known_error": "In our tests on 61 crystals, our DFT code and VASP agreed within 0.05 eV on a centre and 1 point on a share nine times in ten, but another choice of orbitals often changes a share by 10 to 60% of itself, and typically moves a centre by 0.1 eV, or by 0.3 for an early metal's d and 0.7 for a metal's p."}, "notes": ["Our DFT code projects the states on free atoms' orbitals, made orthogonal by Löwdin's method, and our own script averages over energy, so counts and shares are approximate.", "A shell's centre is the mean energy of the middle 80% of its filled states, over all its element's atoms, and its marks are the means around their 10% and 90% points. Its count includes its share of the bonds, so a formally empty shell has one too.", "Energies are from the Fermi level, and states are counted down to −12 eV, or −17 for Ba 5p. A shell may have gaps between its marks, so its centre is a mean and needn't be a level. Weight in a distant band can pull a mark far out, and the centre too.", "Densities of states are of both spins, and are converged to about 5%, except beside narrow peaks and in dips. Those at the Fermi level are averaged over about 0.1 eV, so beside a steep edge they take in its tail.", "The empty d shells of Ba and Ca are projected on for the shares, and not for the counts.", "The d shells of Ba and Ca are wide enough to take in part of the neighbours' states, so their weight at the Fermi level can be too high.", "These states are calculated without spin–orbit coupling, which would split Ba 5p."], "caution": "Some of these results are doubtful; see the notes after them.", "values": {"filled_shells": {"Ba 5p": {"electrons_per_atom": 6.0, "centre_eV": -14.33, "lower_mark_eV": -14.5, "upper_mark_eV": -14.2}, "Ag 4d": {"electrons_per_atom": 9.9, "centre_eV": -5.03, "lower_mark_eV": -5.4, "upper_mark_eV": -4.7}}, "states_at_the_fermi_level_per_eV_per_atom": 0.57, "mean_states_per_eV_per_atom_in_ranges_from_the_fermi_level": {"−1.5 to 0 eV": 0.44, "−0.3 to 0 eV": 0.6, "0 to 0.3 eV": 0.67, "0 to 1.5 eV": 1.03}, "shares_at_the_fermi_level_percent": {"Ba 5d": 33, "Ca 3d": 23, "Ag 4d": 2, "the rest": 42}, "states_at_the_fermi_level_per_eV_per_atom_of_its_element": {"Ba 5d": 0.85, "Ca 3d": 0.4, "Ag 4d": 0.024}}, "structure": {"cell": {"a": 8.507, "b": 8.538, "c": 8.34, "beta": 109.01}, "sites": [["Ba", "4e", 0.3075, 0.1727, 0.4325], ["Ca", "2a", 0, 0, 0], ["Ca", "4e", 0.2477, 0.6731, 0.2507], ["Ag", "4e", 0.0014, 0.6198, 0.8772], ["Ag", "4e", 0.4169, 0.5392, 0.6224]], "relaxed_in": "r²SCAN", "starting_structure": "a calculated one from the Alexandria database"}, "ground_state": {"method": "r²SCAN", "program": "our DFT code", "energy_above_hull_meV_per_atom": 0, "magnetic_order": "none"}, "notes_on_the_results": {"notes": ["Within 1.5 eV of the Fermi level the density of states, per eV and atom and averaged over about 0.1 eV, is highest (1.38) at +0.80 eV. Within 1.5 eV of the Fermi level it is lowest (0.16) at the lower end of that range.", "The rest of the states lies in shells that aren't named, such as most elements' outer s, or in no orbital, as between the atoms. At the Fermi level it is so large that the named shells are a poor description. Most metals' empty p shells aren't projected on, so their neighbours' counts and shares take in part of that weight."]}, "run_times": {"this_property": ["Our DFT code, r²SCAN single point with density of states, 2 runs (18 atoms, 100 k-points, 576-point k-mesh for the density of states): 2.0 to 2.3 min each on 16 vCPUs (AMD EPYC).", "Of these, the runs added for the analysis of the shells (methods run: r²SCAN) used 37 vCPU-minutes.", "Of these, the runs added for the analysis of the Fermi level (methods run: r²SCAN) used 32 vCPU-minutes.", "A calculation may also rest on runs that weren't added for it."]}}